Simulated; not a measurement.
{"series": "Capture at the (+1/0) level of Sn_Ga in wurtzite GaN, alone and with a neighbouring defect", "what_changes": "the neighbour", "about": "These values are gathered from the members' own records, and the series may have further members that aren't given here. A pair of members is compared in the methods that have both. The methods disagree on it if two put it in opposite orders, each by more than any stated margin, and it's otherwise too close to tell if one is within that margin. Signs are counted likewise. A percentage is null where the mean size is within the margin. Agreement between methods doesn't show that they're right.", "quantities": [{"quantity": "the level above the valence band, in eV", "methods_and_checks": ["DFT, in supercells of 120 to 224 sites, with the screened hybrid HSE06, r²SCAN with 1/ε∞ of exact exchange (DD-r²SCAN), the middle-range hybrid HISS and plain r²SCAN. Each has its own band edges and its own curves, along the line between the two charges' minima. A small v is a vacancy. HSE06's levels passed their lab check, missing 55 measured ones, mostly in Si, Ge and GaN, by 0.13 eV on average (10% of the gap), while HISS's and r²SCAN's failed it. HSE06's differences within a host missed by 0.14 eV, nearly their own mean size, its only three in oxides were about 0.4 eV too shallow, and no gate oxide or silicon nitride was checked."], "members": [{"member": "Sn_Ga–v_Ga", "note": "Its own record has further notes.", "HSE06": 0.89, "DD-r²SCAN": 1.18, "HISS": 1.34, "r²SCAN": 0.38}, {"member": "Sn_Ga–v_N", "note": "Its own record has further notes.", "HSE06": 2.57, "DD-r²SCAN": 2.87, "HISS": 3.11, "r²SCAN": 2.01}, {"member": "Li_Ga–Sn_Ga", "note": "Its own record has further notes. It's outside the gap in r²SCAN.", "HSE06": 0.27, "DD-r²SCAN": 0.56, "HISS": 0.68}, {"member": "Sn_Ga–N_i", "DD-r²SCAN": 2.29, "HISS": 2.43, "r²SCAN": 1.5}, {"member": "O_N–Sn_Ga", "note": "+1 is never the stable charge. Its own record has further notes.", "HSE06": 2.37, "DD-r²SCAN": 2.62, "HISS": 2.78, "r²SCAN": 1.84}, {"member": "Sn_Ga–F_i", "note": "It's outside the gap in r²SCAN.", "HSE06": 0.2, "DD-r²SCAN": 0.48, "r²SCAN": -0.32}, {"member": "Ca_Ga–Sn_Ga", "note": "It's outside the gap in r²SCAN.", "HISS": 0.59, "r²SCAN": -0.08}, {"member": "Mn_Ga–Sn_Ga", "HSE06": 1.22, "DD-r²SCAN": 1.37, "HISS": 1.28, "r²SCAN": 1.04}, {"member": "Fe_Ga–Sn_Ga", "note": "Its own record has further notes.", "HSE06": 2.25, "DD-r²SCAN": 2.6, "HISS": 2.29, "r²SCAN": 2.01}, {"member": "Cd_Ga–Sn_Ga", "note": "It's outside the gap in r²SCAN.", "DD-r²SCAN": 0.36, "HISS": 0.38, "r²SCAN": -0.11}]}, {"quantity": "the mean of the two charges' relaxation energies, in eV", "methods_and_checks": ["DFT, in supercells of 120 to 224 sites, with the screened hybrid HSE06, r²SCAN with 1/ε∞ of exact exchange (DD-r²SCAN), the middle-range hybrid HISS and plain r²SCAN. Each has its own band edges and its own curves, along the line between the two charges' minima. A small v is a vacancy. These missed their lab check: 20 in HSE06, mostly in GaN, were too large by 0.17 eV on average (53% of their mean), as an offset and not a factor, though changes within a host were good to 28%."], "members": [{"member": "Sn_Ga–v_Ga", "note": "Its own record has further notes.", "HSE06": 0.58, "HISS": 0.74, "r²SCAN": 0.4}, {"member": "Sn_Ga–v_N", "note": "Its own record has further notes.", "HSE06": 0.73, "DD-r²SCAN": 0.76, "HISS": 0.89, "r²SCAN": 0.66}, {"member": "Li_Ga–Sn_Ga", "note": "Its own record has further notes. HSE06's and DD-r²SCAN's rest on an extended curve. In HSE06, DD-r²SCAN and HISS Li_Ga–Sn_Ga(0) changes its electronic state on the way to the conduction band, probably as its remaining hole hops to the carrier's atom."}, {"member": "Sn_Ga–N_i", "HSE06": 0.73, "DD-r²SCAN": 0.75, "HISS": 0.79, "r²SCAN": 0.68}, {"member": "O_N–Sn_Ga", "note": "+1 is never the stable charge. Its own record has further notes.", "HSE06": 0.92, "HISS": 1.03, "r²SCAN": 0.82}, {"member": "Sn_Ga–F_i", "note": "HSE06's, DD-r²SCAN's, HISS's and r²SCAN's rest on an extended curve.", "HSE06": 1.61, "DD-r²SCAN": 1.67, "HISS": 1.78, "r²SCAN": 1.37}, {"member": "Ca_Ga–Sn_Ga", "note": "HSE06's, DD-r²SCAN's and r²SCAN's rest on an extended curve.", "HSE06": 0.56, "HISS": 0.72}, {"member": "Mn_Ga–Sn_Ga", "HSE06": 0.69, "DD-r²SCAN": 0.68, "HISS": 0.76, "r²SCAN": 0.6}, {"member": "Fe_Ga–Sn_Ga", "note": "Its own record has further notes.", "HSE06": 0.54, "DD-r²SCAN": 0.55, "HISS": 0.61, "r²SCAN": 0.45}, {"member": "Cd_Ga–Sn_Ga", "note": "HSE06's and DD-r²SCAN's rest on an extended curve.", "HSE06": 0.4, "DD-r²SCAN": 0.46, "HISS": 0.59, "r²SCAN": 0.18}]}, {"quantity": "the classical barrier to capturing an electron, in eV, where the level is in the gap and the curves give one under 2.5", "methods_and_checks": ["DFT, in supercells of 120 to 224 sites, with the screened hybrid HSE06, r²SCAN with 1/ε∞ of exact exchange (DD-r²SCAN), the middle-range hybrid HISS and plain r²SCAN. Each has its own band edges and its own curves, along the line between the two charges' minima. A small v is a vacancy. These missed their lab check: half of 16 in HSE06 were 0.12 to 2.3 eV where the measured activation energy is under 0.09, so a high one doesn't show that the real capture is slow."], "members": [{"member": "Sn_Ga–v_Ga", "note": "Its own record has further notes. HSE06's, DD-r²SCAN's and HISS's rest on an extended curve."}, {"member": "Sn_Ga–v_N", "note": "Its own record has further notes. DD-r²SCAN's rests on an extended curve.", "HSE06": 0.0, "DD-r²SCAN": 0.0, "HISS": 0.01, "r²SCAN": 0.04}, {"member": "Li_Ga–Sn_Ga", "note": "Its own record has further notes. HSE06's is 1.3 to 1.8, by whether the extension is straight or follows the carrier's eigenvalue, whose 1.3 is usually the nearer. HISS's rests on an extended curve. In HSE06 and HISS Li_Ga–Sn_Ga(0) changes its electronic state on the way to the conduction band, probably as its remaining hole hops to the carrier's atom."}, {"member": "Sn_Ga–N_i", "HSE06": 0.07, "r²SCAN": 0.01}, {"member": "O_N–Sn_Ga", "note": "+1 is never the stable charge. Its own record has further notes. DD-r²SCAN's and HISS's rest on an extended curve.", "HSE06": 0.0, "DD-r²SCAN": 0.01, "HISS": 0.02, "r²SCAN": 0.02}, {"member": "Sn_Ga–F_i"}, {"member": "Ca_Ga–Sn_Ga"}, {"member": "Mn_Ga–Sn_Ga"}, {"member": "Fe_Ga–Sn_Ga", "note": "Its own record has further notes.", "r²SCAN": 0.0}, {"member": "Cd_Ga–Sn_Ga", "note": "HSE06's is over 2.5."}]}, {"quantity": "the classical barrier to capturing a hole, in eV, where the level is in the gap and the curves give one under 2.5", "methods_and_checks": ["DFT, in supercells of 120 to 224 sites, with the screened hybrid HSE06, r²SCAN with 1/ε∞ of exact exchange (DD-r²SCAN), the middle-range hybrid HISS and plain r²SCAN. Each has its own band edges and its own curves, along the line between the two charges' minima. A small v is a vacancy. These missed their lab check: half of 16 in HSE06 were 0.12 to 2.3 eV where the measured activation energy is under 0.09, so a high one doesn't show that the real capture is slow."], "members": [{"member": "Sn_Ga–v_Ga", "note": "Its own record has further notes. HSE06's, DD-r²SCAN's and HISS's rest on an extended curve.", "HSE06": 0.04, "r²SCAN": 0.0}, {"member": "Sn_Ga–v_N", "note": "Its own record has further notes."}, {"member": "Li_Ga–Sn_Ga", "note": "Its own record has further notes. DD-r²SCAN's rests on an extended curve.", "HSE06": 0.05, "DD-r²SCAN": 0.0, "HISS": 0.0}, {"member": "Sn_Ga–N_i", "note": "r²SCAN's rests on an extended curve."}, {"member": "O_N–Sn_Ga", "note": "+1 is never the stable charge. Its own record has further notes."}, {"member": "Sn_Ga–F_i", "note": "HSE06's and DD-r²SCAN's rest on an extended curve."}, {"member": "Ca_Ga–Sn_Ga", "note": "HSE06's and DD-r²SCAN's rest on an extended curve.", "HSE06": 0.04, "DD-r²SCAN": 0.0, "HISS": 0.0}, {"member": "Mn_Ga–Sn_Ga", "note": "HSE06's, DD-r²SCAN's and r²SCAN's rest on an extended curve."}, {"member": "Fe_Ga–Sn_Ga", "note": "Its own record has further notes."}, {"member": "Cd_Ga–Sn_Ga", "note": "DD-r²SCAN's rests on an extended curve.", "HSE06": 0.05, "DD-r²SCAN": 0.0, "HISS": 0.01}]}]}